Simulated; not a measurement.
{"formula": "Mo9O25", "space_group": "Pc", "property": "band gap and magnetic moments under pressure", "method": {"name": "r²SCAN+U (U = 2.7 eV on Mo), from cells of slightly less and more volume with the shape and atoms relaxed, at 0 K", "program": "dft", "known_error": "In our tests of r²SCAN on nine mostly stiff crystals without moments, the gap's dE/d ln V was on average 1.0 eV from the measured one and its dE/dP 7 meV per GPa, though a soft crystal's error per GPa can be many times that, and those tests say nothing of a magnet's slopes."}, "notes": ["The remaining notes are on the crystal's structure and ground state.", "The gap in r²SCAN+U may be too narrow, but a U on Mo or W can also open a gap in a crystal that is really a metal.", "r²SCAN+U can choose the wrong magnetic order, or give one to a crystal that really has none.", "With a U, an order of the d orbitals can distort a crystal far more than it really does."], "caution": "Some of these results are doubtful; see the notes after them.", "structure": {"cell": {"a": 6.788, "b": 5.518, "c": 27.994, "beta": 96.11}, "sites": [["Mo", "2a", 0, 0.2398, 0], ["Mo", "2a", 0.0808, 0.2554, 0.6616], ["Mo", "2a", 0.1857, 0.2397, 0.3148], ["Mo", "2a", 0.3802, 0.2447, 0.1061], ["Mo", "2a", 0.4947, 0.2585, 0.7629], ["Mo", "2a", 0.5739, 0.2415, 0.4213], ["Mo", "2a", 0.6901, 0.255, 0.5522], ["Mo", "2a", 0.7805, 0.2425, 0.211], ["Mo", "2a", 0.8841, 0.2512, 0.8698], ["O", "2a", 0.0142, 0.0077, 0.3541], ["O", "2a", 0.0258, 0.4888, 0.8508], ["O", "2a", 0.043, 0.2496, 0.9385], ["O", "2a", 0.2288, 0.2436, 0.0364], ["O", "2a", 0.2364, 0.4889, 0.1235], ["O", "2a", 0.2401, 0.0041, 0.6232], ["O", "2a", 0.2837, 0.2531, 0.7086], ["O", "2a", 0.3224, 0.0135, 0.798], ["O", "2a", 0.3286, 0.4799, 0.2956], ["O", "2a", 0.3475, 0.2495, 0.3841], ["O", "2a", 0.5316, 0.2554, 0.483], ["O", "2a", 0.5495, 0.4978, 0.57], ["O", "2a", 0.5569, 0.0031, 0.5691], ["O", "2a", 0.5755, 0.2453, 0.1529], ["O", "2a", 0.6229, 0.003, 0.7394], ["O", "2a", 0.6273, 0.4991, 0.7398], ["O", "2a", 0.6857, 0.248, 0.8232], ["O", "2a", 0.6993, 0.0275, 0.9099], ["O", "2a", 0.7183, 0.4883, 0.4067], ["O", "2a", 0.8594, 0.4907, 0.0139], ["O", "2a", 0.8704, 0.0245, 0.5122], ["O", "2a", 0.8914, 0.2579, 0.5976], ["O", "2a", 0.9404, 0.0127, 0.6815], ["O", "2a", 0.9431, 0.4993, 0.6822], ["O", "2a", 0.9874, 0.2411, 0.2684]], "relaxed_in": "r²SCAN+U (U = 2.7 eV on Mo)", "starting_structure": "a calculated one from the Materials Project"}, "values": {"gap_slope_with_pressure_meV_per_GPa": null, "gap_slope_with_log_volume_eV": null, "least_direct_gap_slope_with_log_volume_eV": null, "log_moment_slope_with_log_volume": null, "hydrostatic_bulk_modulus_GPa": null}, "ground_state": {"method": "r²SCAN+U", "program": "dft", "energy_above_hull_meV_per_atom": 5, "band_gap_eV": 0.71, "magnetic_order": "antiferromagnetic"}, "notes_on_the_results": {"notes": ["Under pressure the structure rearranges, with atoms moving by up to 0.24 Å, so the numbers that follow may be far off, and don't count as results. With 2% less and more volume (steps of 0.02 in ln V), and the shape and atoms relaxed, in the same magnetic order, the pressure changes by +1.25 and −1.65 GPa, which is a bulk modulus of 72.4 GPa. Each 1% of volume changes a by 0.43%, b by 0.36% and c by 0.24%, and the angles too. The r²SCAN+U gap changes by −76 meV when squeezed and by +92 meV when stretched, so dE/d ln V is 4.20 eV and dE/dP is −57.9 meV per GPa. The gap stays direct, so the least direct gap has nearly the same slope. The integral of the spin density's size, which is 0.12 μB per atom, changes by −1.47% when squeezed and by +1.48% when stretched, so d ln m/d ln V is 0.74.", "Its elastic constants didn't settle whether the structure is mechanically stable, and these results are for it with its symmetry kept.", "The remaining notes are on the crystal's structure and ground state.", "The crystal's relaxation began in space group P2/c with 68 atoms in the primitive cell, and didn't keep that symmetry."]}, "run_times": {"this_property": ["r²SCAN+U relaxation in a fixed cell, 5 runs (136 atoms, 24 k-points, spin-polarised): from 12 min (10 steps) to 31 min (9 steps) on 16 vCPUs, summing to 1.7 h.", "r²SCAN+U relaxation in a fixed cell, 2 runs (136 atoms, 24 k-points, spin-polarised, 10 steps): 6.3 to 6.6 min each on 32 vCPUs (AMD EPYC).", "r²SCAN+U single point with band energies, 3 runs (136 atoms, 24 k-points, bands at 24 k-points, spin-polarised): 4.2 to 17 min each on 16 vCPUs, summing to 26 min.", "Together these used 41 vCPU-hours."]}}